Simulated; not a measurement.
{"formula": "Tl3PS4", "space_group": "Pnma", "property": "Bader charges", "method": {"name": "r²SCAN+rVV10, with Bader's analysis of the density", "program": "our DFT code", "known_error": "In our tests on over 100 crystals, our DFT code's and VASP's mean charges of an element differed by 0.01 e in the median, and by about 0.3 e at most, in perchlorates, where our DFT code's match a calculation with all the electrons."}, "notes": ["A Bader charge is not an oxidation state: in a salt it's usually smaller, and in an alloy it also counts how the atoms share the space.", "Our own script averages the atoms' charges, and gives any maximum of the density on a bond between two like atoms of a non-metal or metalloid to those atoms.", "The values leave out spin–orbit coupling.", "The remaining notes are on the crystal's structure and ground state.", "The gap in r²SCAN+rVV10 is typically 20 to 30% too narrow, by our tests.", "With spin–orbit coupling a gap in r²SCAN+rVV10 is usually too narrow, so it needn't be nearer the real one than the gap without."], "caution": "The crystal's structure or ground state is in some doubt; see the notes after the results.", "values": {"mean_charges_e": {"Tl": 0.63, "P": 1.55, "S": -0.86}, "mean_basin_volumes_Å3": {"Tl": 29.9, "P": 10.0, "S": 28.0}}, "structure": {"cell": {"a": 8.758, "b": 10.754, "c": 8.992}, "sites": [["Tl", "4c", 0.1172, 0.25, 0.1114], ["Tl", "8d", 0.0571, 0.5474, 0.3029], ["P", "4c", 0.2222, 0.25, 0.5284], ["S", "4c", 0.0068, 0.25, 0.4396], ["S", "4c", 0.2003, 0.25, 0.7576], ["S", "8d", 0.161, 0.5939, 0.9659]], "relaxed_in": "r²SCAN+rVV10", "starting_structure": "a measured one from the Crystallography Open Database"}, "ground_state": {"method": "r²SCAN+rVV10", "program": "our DFT code", "energy_above_hull_meV_per_atom": 0, "magnetic_order": "none"}, "notes_on_the_results": {"notes": ["The remaining notes are on the crystal's structure and ground state.", "The ground state's band edges weren't searched for again with spin–orbit coupling, so its gap with that may be too wide."]}, "run_times": {"this_property": ["Our DFT code, r²SCAN+rVV10 single point with Bader charges (32 atoms, 54 k-points): 29 s on 16 vCPUs (AMD EPYC)."]}}